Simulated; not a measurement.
{"material": "amorphous Al₅₉Sc₄₁ oxynitride with 8% N", "family": "amorphous high-κ oxides", "design": {"base": "Al", "second": "Sc", "second_percent": 41, "third": null, "third_percent": 0, "fourth": null, "fourth_percent": 0, "nitrogen": 8}, "nominal_atomic_percent": {"Al": 24.16, "N": 4.72, "O": 54.33, "Sc": 16.79}, "method": "The learned potential PET-MAD-S 1.6 cooled 6 melts of about 99 atoms (starting temperature 3100 to 3600 K) at 68 to 80 K/ps, with its pressure corrected to DFT's, to 45% of their starting temperature, and then to 300 K in a few ps. r²SCAN+rVV10 then relaxed each glass's atoms and volume at 0 K. Springs kept the hot anions from pairing. So fast a quench leaves more disorder than a real glass has, and the composition may really crystallise or unmix. VASP then calculated the cells in r²SCAN+rVV10 at one k-point, without spin. A cell counts as relaxed if no force is over 0.15 eV/Å. A learned potential proposes how the ions follow a strain or a field, and directions in which it slides are pinned. That can leave one cell's modulus a fifth too high. The moduli are Voigt's averages, an upper bound. Neighbours are counted within 1.32 times the cation's usual distance to its three nearest anions, and their means are over the cations. The mean bond length averages each kind of bond's median. The formation energy is from the elements' crystals and molecules, whose runs had their own cutoff and k-meshes, with no correction. The electrons' responses are plain r²SCAN's. The spectrum is of independent electrons on a finer mesh, with the empty bands raised by HSE06's shift. Tauc's line is fitted where α is 30,000 to 200,000 per cm, and no gap is given where it ends well below the cells' lowest transitions. The index is at 633 nm, from ε∞ in a finite field, with that spectrum's dispersion.", "check_against_measurements": {"summary": "Against measurements on dense films and bulk glasses of oxides and oxynitrides, this method's mean error, and its root-mean-square error in a change, were: density 1% low and 5% (45 cases); Young's modulus 18% low and 21% (29 cases); index 1% high and 3% (34 cases); dielectric constant κ 3% low and 37% (76 cases); Tauc gap 13% low and 23% (31 cases, and 1 with no value). Over amorphous materials of all sorts, they were 1% high and 2% for 50 bond lengths, and 1% high and 13% for 53 coordination numbers. No formation energy or thermal conductivity was compared.", "properties": {"density": {"bar": "met", "least_change_taken_as_resolved": "12%"}, "Young's modulus": {"bar": "missed, with an error in a change of 21% (23% among films), against a bar of 11% and 64% for predicting no change", "least_change_taken_as_resolved": "26%"}, "refractive index": {"bar": "missed, with an error in a change of 4.1% among films, against a bar of 3.5% and 19% for predicting no change", "least_change_taken_as_resolved": "7%"}, "dielectric constant κ": {"bar": "missed, with an error in a change of 37% (45% among films), against a bar of 15% and 90% for predicting no change", "least_change_taken_as_resolved": "57%"}, "Tauc gap": {"bar": "missed, with an error in a change of 23%, against a bar of 9% and 39% for predicting no change", "least_change_taken_as_resolved": "26%"}, "mean bond length": {"bar": "missed, with an error in a change of 2.7% among films, against a bar of 2% and 22% for predicting no change", "least_change_taken_as_resolved": "4%"}, "mean coordination number": {"bar": "missed, with an error in a change of 13% (15% among films), against a bar of 10% and 69% for predicting no change", "least_change_taken_as_resolved": "17%"}}}, "density_g_per_cm3": {"mean": 3.477, "standard_error": 0.027, "cells": 6}, "youngs_modulus_gpa": {"mean": 154.742, "standard_error": 3.927, "cells": 6}, "refractive_index": {"mean": 1.913, "standard_error": 0.007, "cells": 4}, "static_dielectric_constant": {"mean": 14.573, "standard_error": 0.584, "cells": 4}, "tauc_gap_ev": {"mean": 5.101, "standard_error": 0.076, "cells": 4}, "mean_coordination": {"mean": 5.061, "standard_error": 0.047, "cells": 6}, "mean_bond_length_angstrom": {"mean": 1.961, "standard_error": 0.004, "cells": 6}, "formation_energy_ev_per_atom": {"mean": -3.302, "standard_error": 0.007, "cells": 6}, "reuss_lower_bound_on_youngs_modulus_gpa": 141.442, "neighbours": {"Al": {"N": {"number": 0.521, "median_distance_angstrom": 1.843}, "O": {"number": 3.938, "median_distance_angstrom": 1.801}}, "N": {"Al": {"number": 2.679, "median_distance_angstrom": 1.843}, "Sc": {"number": 1.429, "median_distance_angstrom": 2.155}}, "O": {"Al": {"number": 1.75, "median_distance_angstrom": 1.801}, "Sc": {"number": 1.707, "median_distance_angstrom": 2.127}}, "Sc": {"N": {"number": 0.4, "median_distance_angstrom": 2.155}, "O": {"number": 5.53, "median_distance_angstrom": 2.127}}}, "spectrum": {"note": "Near and below the gap it includes the defect states that so fast a quench leaves.", "photon_energy_ev": [4.1, 4.6, 5.1, 5.6, 6.1, 6.6, 7.1, 7.6, 8.1], "epsilon_2": [0.0, 0.0, 0.051, 0.205, 0.652, 1.416, 2.464, 3.379, 3.815]}, "notes_on_the_results": {"remarks": ["HSE06's highest filled and lowest empty levels at Γ, which may be a defect's, lie 4.79, 5.38, 4.64, 4.84 eV apart in the cells. It puts the six levels on each side of the gap 1.21 eV further apart, on average, than r²SCAN does.", "Tauc's line is fitted to the cells' mean r²SCAN spectrum of independent electrons, raised by that much, where α is 30,000 to 200,000 cm⁻¹. α first reaches 10,000 cm⁻¹ at 5.25 eV and 100,000 cm⁻¹ at 6.20 eV.", "The cells' own indices are 1.897, 1.909, 1.918, 1.930, and those cells' mean density is 3.481 g/cm³."]}, "run_times": ["melt and quench on the learned potential PET-MAD-S 1.6 (with VASP's single points, to correct its pressure), 6 runs (98 to 100 atoms): 3,617 to 15,554 s each on 4 vCPUs (AMD EPYC, Intel Xeon).", "r²SCAN+rVV10 relaxation in VASP, 6 runs (98 to 100 atoms): 293 to 746 s each on 16 vCPUs (AMD EPYC, Intel Xeon).", "r²SCAN response to a field in VASP, 4 runs (98 to 100 atoms): 1,163 to 2,243 s each on 16 vCPUs (AMD EPYC, Intel Xeon).", "r²SCAN+rVV10 force constants in VASP, 4 runs (98 to 100 atoms): 556 to 1,185 s each on 16 vCPUs (AMD EPYC, Intel Xeon).", "r²SCAN+rVV10 elastic constants in VASP, 6 runs (98 to 100 atoms): 806 to 2,396 s each on 16 vCPUs (AMD EPYC, Intel Xeon).", "HSE06 levels in VASP, 4 runs (98 to 100 atoms): 118 to 277 s each on 16 vCPUs (AMD EPYC, Intel Xeon).", "r²SCAN optical spectrum in VASP, 4 runs (98 to 100 atoms): 674 to 875 s each on 16 vCPUs (AMD EPYC, Intel Xeon)."]}